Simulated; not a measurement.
{"formula": "Sr2Co(SeO3)3", "space_group": "P-1", "property": "band gap and magnetic moments under pressure", "method": {"name": "r²SCAN+U (U = 2.3 eV on Co), from cells of slightly less and more volume with the shape and atoms relaxed, at 0 K", "program": "dft", "known_error": "In our tests of r²SCAN on nine mostly stiff crystals without moments, the gap's dE/d ln V was on average 1.0 eV from the measured one and its dE/dP 7 meV per GPa, though a soft crystal's error per GPa can be many times that, and those tests say nothing of a magnet's slopes."}, "notes": ["The remaining notes are on the crystal's structure and ground state.", "In our tests on oxides, the gap in r²SCAN with a U missed measured ones by 0.5 eV on average, and was about as often too wide as too narrow.", "r²SCAN+U can choose the wrong magnetic order, or give one to a crystal that really has none."], "caution": "Some of these results are doubtful; see the notes after them.", "structure": {"cell": {"a": 7.343, "b": 7.659, "c": 8.749, "alpha": 103.37, "beta": 105.59, "gamma": 95.42}, "sites": [["Sr", "2i", 0.1262, 0.4845, 0.3053], ["Sr", "2i", 0.2539, 0.9106, 0.1102], ["Co", "2i", 0.4037, 0.6637, 0.745], ["Se", "2i", 0.134, 0.9162, 0.7048], ["Se", "2i", 0.2652, 0.3642, 0.9135], ["Se", "2i", 0.4027, 0.2102, 0.5427], ["O", "2i", 0.013, 0.1258, 0.1825], ["O", "2i", 0.0254, 0.2965, 0.8551], ["O", "2i", 0.1318, 0.6989, 0.5954], ["O", "2i", 0.2693, 0.5896, 0.9106], ["O", "2i", 0.3272, 0.3676, 0.116], ["O", "2i", 0.3356, 0.4204, 0.568], ["O", "2i", 0.3517, 0.9456, 0.8504], ["O", "2i", 0.3736, 0.7506, 0.3279], ["O", "2i", 0.4393, 0.1799, 0.3556]], "relaxed_in": "r²SCAN+U (U = 2.3 eV on Co)", "starting_structure": "a calculated one from the Materials Project"}, "values": {"gap_slope_with_pressure_meV_per_GPa": -19.5, "gap_slope_with_log_volume_eV": 0.91, "least_direct_gap_slope_with_log_volume_eV": 0.76, "log_moment_slope_with_log_volume": 0.0, "hydrostatic_bulk_modulus_GPa": 46.5}, "ground_state": {"method": "r²SCAN+U", "program": "dft", "energy_above_hull_meV_per_atom": 0, "band_gap_eV": 3.5, "magnetic_order": "antiferromagnetic"}, "notes_on_the_results": {"notes": ["With 2% less and more volume (steps of 0.02 in ln V), and the shape and atoms relaxed, in the same magnetic order, the pressure changes by +0.98 and −0.88 GPa, which is a bulk modulus of 46.5 GPa. Each 1% of volume changes a by 0.35%, b by 0.41% and c by 0.29%, and the angles too.", "The r²SCAN+U gap changes by −19 meV when squeezed and by +17 meV when stretched, so dE/d ln V is 0.91 eV and dE/dP is −19.5 meV per GPa.", "The least direct gap changes by −17 meV when squeezed and by +14 meV when stretched, so its dE/d ln V is 0.76 eV and its dE/dP is −16.3 meV per GPa.", "The integral of the spin density's size, which is 0.20 μB per atom, changes by +0.01% when squeezed and by −0.01% when stretched, so d ln m/d ln V is 0.00.", "A slope of under 1 eV in the volume is within the method's error, so even its sign is unsure."]}, "run_times": {"this_property": ["r²SCAN+U relaxation in a fixed cell, 9 runs (60 atoms, 60 k-points, spin-polarised): from 6.0 min (3 steps) to 15 min (6 steps) on 16 vCPUs (AMD EPYC), summing to 91 min.", "r²SCAN+U single point with band energies, 3 runs (60 atoms, 60 k-points, bands at 53 k-points, spin-polarised): 2.8 to 3.5 min each on 16 vCPUs (AMD EPYC), summing to 9.4 min.", "Together these used 27 vCPU-hours."]}}